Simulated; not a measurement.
{"formula": "BaSnO3", "space_group": "Pm-3m", "property": "point defect", "of": {"defect": "interstitial Ba"}, "method": {"name": "r²SCAN supercell at one k-point, searched from several starting structures in PBEsol, relaxed in VASP, given its energies by single points in our DFT code, corrected for its size, and set against HSE06's band edges, with VASP's changes of energy in a larger supercell of 130 atoms", "program": "VASP 6.6.1 for the supercells' structures, with our DFT code for their energies, our DFT code for the band edges and the permittivity, and pydefect 0.10.1 for the correction", "known_error": "This sort of defect wasn't checked systematically, but donors' levels deeper than 0.1 eV were 0.4 eV from measured ones on average, and anion vacancies' 0.6 eV; formation energies were 0.5 eV off for Schottky and Frenkel pairs, nearly all in halides, and a like calculation of neutral oxygen vacancies was 0.8 eV off; those tests had no larger supercell. All those tests but the oxygen vacancies' had VASP's energies for the supercells, and not our DFT code's. The cells weren't relaxed again in our DFT code, which would usually change the energies only slightly."}, "notes": ["Charges from +2 to 0 were calculated, in a supercell of 60 atoms whose images lie 10.1 Å apart. There, at one mean-value k-point, away from Γ, VASP relaxed six defect structures with PBEsol, and then, with r²SCAN, the best at each charge that the defect held. A relaxation stops, often at its first step in the second functional, once it is predicted to gain under 4 meV more in the first or 8 meV in the second, and that gain is counted. One that runs out of steps may have up to 50 meV left. The size correction (after Kumagai and Oba) uses a static permittivity of 18.3.", "O₂ is taken as no richer than at 1000 K and 1 bar, and all else is at 0 K.", "Only its likeliest places were calculated, so a lower one may have been missed. Only the nearest neighbours are listed, so longer bonds may be left out. HSE06 often makes so wide a gap too narrow, by a few tenths of an eV or, in the widest, by over 2 eV, so levels may lie further from one edge or both than is given, and one just inside the true gap may be missed. The edges' error also passes into the formation energies of charged states, and of those with a shallow or localised carrier.", "The remaining notes are on the crystal's structure and ground state.", "The gap of an oxide of Zn, Cd, In or tetravalent Sn in r²SCAN is often half the real one."], "caution": "Some of these results are doubtful; see the notes after them.", "values": {"host_band_gap_eV": 2.51, "stable_charges": [2, 1, 0], "further_charges_may_be_stable": true, "transition_levels": [{"charges": "+2/+1", "above_valence_band_eV": 2.48, "below_conduction_band_eV": 0.03, "kind": "shallow donor"}, {"charges": "+1/0", "above_valence_band_eV": 2.5, "below_conduction_band_eV": 0.01, "kind": "shallow donor"}], "formation_energy_with_fermi_level_at_valence_band_top_eV": {"+2": 3.29, "+1": 5.76, "0": 8.27}, "formation_energy_with_fermi_level_in_mid_gap_eV": 5.8, "growth_for_these_energies": {"favours_the_defect": "most", "chemical_potentials_from_elements_at_0_K_eV": {"Ba": -2.83}, "in_equilibrium_with": ["elemental Sn", "solid Ba₄Sn₃O₁₀ (structure by analogy)"]}, "opposite_growth": {"chemical_potentials_from_elements_at_0_K_eV": {"Ba": -5.61}, "in_equilibrium_with": ["O₂ gas at 1000 K and 1 bar", "solid SnO₂ from the Materials Project"], "adds_to_formation_energy_eV": 2.77}}, "structure": {"cell": {"a": 4.131}, "sites": [["Ba", "1a", 0, 0, 0], ["Sn", "1b", 0.5, 0.5, 0.5], ["O", "3c", 0, 0.5, 0.5]], "relaxed_in": "r²SCAN", "starting_structure": "a measured one from the Crystallography Open Database"}, "ground_state": {"method": "r²SCAN", "program": "our DFT code", "energy_above_hull_meV_per_atom": 0, "magnetic_order": "none"}, "notes_on_the_results": {"notes": ["Aligned by the mean electrostatic potential, HSE06's valence-band top lies 0.83 eV below r²SCAN's, and its conduction-band bottom 0.12 eV above r²SCAN's, whose gap is 1.56 eV with the supercell's settings. These values leave out spin–orbit coupling, which hardly changes the ground state's gap. Unless it is said below, a deep level stays put while those edges move, so its depth changes by that edge's shift.", "The formation energies and levels are from single points in our DFT code with r²SCAN, at the same k-point, on the structures that VASP relaxed: the perfect cell's and the defect's at a charge of +2. The elements' energies are our DFT code's too, as the chemical potentials are. The structures, the spins, the orbitals that decide which states count, the band masses and the changes in the larger supercell are VASP's. So are r²SCAN's own gap and band edges above.", "With r²SCAN, VASP also relaxed the states that are stable or nearly so in a larger supercell, of 130 atoms whose images lie 13.1 Å apart, and corrected them likewise. That changed their energies by −0.28 eV at +2. The results include those changes, while the structures and any other state's energy are the first cell's. Counting from the valence-band top, the first cell alone gave (+2/+1) shallow, about 0.033 eV from the conduction-band bottom by a hydrogen-like model; (+1/0) shallow, under 0.01 eV from the conduction-band bottom by a hydrogen-like model. A still larger cell might move the formation energy by up to as much again, either way.", "The level (+2/+1) is shallow: no deeper state of its electron was found by a search that began in PBEsol, and a hydrogen-like model with a calculated band mass of 0.2 free-electron masses binds it by roughly 0.033 eV. The level (+1/0) is shallow: no deeper state of its electron was found by a search that began in PBEsol, and a hydrogen-like model with a calculated band mass of 0.2 free-electron masses binds it by under 0.01 eV.", "At a charge of +2, it has 5 O at 2.43 to 2.95 Å and 1 Ba at 2.68 Å, and one Ba atom has moved 1.3 Å away from it.", "From its element at 0 K, whatever else that would form, it costs 2.84 eV less.", "No run was made at a negative charge, since the search stops where PBEsol shows no level of the defect's own for more electrons, so such a state isn't ruled out."]}, "run_times": {"this_property": ["Our DFT code, r²SCAN single point, 3 runs: from 4 s (5 atoms, 128 k-points) to 50 s (61 atoms, 1 k-point, charged cell) on 4 vCPUs, summing to 61 s.", "Our DFT code, HSE06 single point (5 atoms, 128 k-points): 8 s on 16 vCPUs (AMD EPYC).", "Our DFT code, r²SCAN single point with band energies (5 atoms, 256 k-points, bands at 4 k-points): 4 s on 4 vCPUs (AMD EPYC).", "Our DFT code, r²SCAN DFPT Γ-point phonons, permittivity and Born charges with their ground state (5 atoms, 256 k-points, further k-points of its own for the field's response): 19 s on 4 vCPUs (AMD EPYC).", "pydefect, finite-size charge corrections, 6 runs: 3 s each on 4 vCPUs (AMD EPYC), summing to 18 s.", "Its runs, timed or not, include those on the perfect crystal, and any on an element, but not those behind its hull of competing phases."]}}